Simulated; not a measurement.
{"formula": "GdCuO2", "space_group": "P6_3/mmc", "property": "dielectric response", "method": {"name": "PBEsol perturbation theory, at 0 K, in its magnetic order and averaged over that order's domains", "program": "dft", "known_error": "In our tests of PBEsol on magnetic insulators, nearly all with a U, the electronic permittivity was typically 17% above the measured one (17 crystals, whose mean errors ran from 5 to 40%), and the static one typically 15% off, mostly too high, and at worst by about 43% (19, many measured at room temperature)."}, "notes": ["The indices and the reflectance, at normal incidence, hold well below the gap and above the vibrations, and the polarisability is by Clausius and Mossotti's relation. A single permittivity is a mean over directions, and the single index and the reflectance follow from the mean electronic permittivity. The principal indices are listed lowest first, and the birefringence is their spread.", "Tensors have x along a and y in the plane of a and b, and a Born tensor is that of the atom at its site's listed position, with a row for each direction of the field.", "The listed frequencies are harmonic, at Γ and transverse, with each degenerate set given once. Stability away from Γ wasn't calculated.", "The remaining notes are on the crystal's structure and ground state.", "r²SCAN binds monovalent Cu in oxides too weakly against divalent Cu and the metal, by about 0.1 eV for each Cu atom in our test against measurement. So it makes Cu₂O unstable against CuO and Cu, though the real one is stable.", "The gap in r²SCAN is typically 20 to 30% too narrow, by our tests.", "r²SCAN can choose the wrong magnetic order, or give one to a crystal that really has none."], "values": {"static_permittivity": 12.4, "electronic_permittivity": 5.38, "ionic_permittivity": 6.97, "refractive_index": 2.32, "principal_refractive_indices": [2.243, 2.357, 2.357], "birefringence": 0.114, "reflectance_below_the_gap": 0.158, "electronic_polarisability_Å3_per_formula_unit": 8.89, "static_permittivity_tensor": [[14.0, 0, 0], [0, 14.0, 0], [0, 0, 8.99]], "electronic_permittivity_tensor": [[5.56, 0, 0], [0, 5.56, 0], [0, 0, 5.03]], "born_charges_e": [{"site": "Gd", "mean": 4.1, "tensor": [[4.47, 0, 0], [0, 4.47, 0], [0, 0, 3.37]]}, {"site": "Cu", "mean": 0.33, "tensor": [[-0.13, 0, 0], [0, -0.13, 0], [0, 0, 1.26]]}, {"site": "O", "mean": -2.22, "tensor": [[-2.17, 0, 0], [0, -2.17, 0], [0, 0, -2.31]]}], "infrared_active_frequencies_cm-1": [112, 206, 298, 625], "permittivity_that_each_adds": [1.68, 0.9, 3.97, 0.42], "other_optical_frequencies_cm-1": [28, 106, 140, 208, 263, 353, 375, 646, 666, 721], "highest_polar_longitudinal_frequency_cm-1": 702}, "structure": {"cell": {"a": 3.612, "c": 11.331}, "sites": [["Gd", "2a", 0, 0, 0], ["Cu", "2c", "1/3", "2/3", 0.25], ["O", "4f", "1/3", "2/3", 0.0909]], "relaxed_in": "r²SCAN", "starting_structure": "a calculated one from the Open Quantum Materials Database"}, "ground_state": {"method": "r²SCAN", "program": "dft", "energy_above_hull_meV_per_atom": 21, "magnetic_order": "antiferromagnetic"}, "notes_on_the_results": {"notes": ["Perturbation theory here doesn't take r²SCAN with spin, so the crystal was relaxed again in PBEsol. These results are for that crystal, and the structure that is given is the one from which it began. The new cell is 2.0% smaller, and its gap on the k-mesh is 2.39 eV.", "Of the 6.97 that the ions add to the mean permittivity, 3.97 comes from the vibration at 298 cm⁻¹ (kinetic energy 87% O), 1.68 from that at 112 cm⁻¹ (71% Cu and 29% Gd) and 0.90 from that at 206 cm⁻¹ (47% Cu, 38% Gd and 16% O). The polar vibrations' mean frequency, weighted by what each adds and taken over inverse squares, is 186 cm⁻¹.", "The lowest optical vibration's kinetic energy is 84% Gd and 16% O, and the highest one's 81% O and 19% Cu.", "The structure's symmetry forbids piezoelectricity."]}, "run_times": {"this_property": ["PBEsol single point (32 atoms, 16 k-points, spin-polarised): 54 s on 4 vCPUs (Intel Xeon).", "PBEsol single point (32 atoms, 72 k-points, spin-polarised): 25 s on 16 vCPUs (AMD EPYC).", "PBEsol relaxation (32 atoms, 16 k-points, spin-polarised, 6 steps): 97 s on 16 vCPUs (AMD EPYC).", "PBEsol single point with band energies, 3 runs (32 atoms, 72 k-points, spin-polarised): from 27 s (bands at 6 k-points) to 56 s (bands at 60 k-points) on 16 vCPUs (AMD EPYC), summing to 2.1 min.", "PBEsol DFPT Γ-point phonons, permittivity and Born charges with their ground state (32 atoms, 36 k-points, 144-point k-mesh for the field's response in a reduced basis, spin-polarised): 1.8 h on 16 vCPUs (Intel Xeon).", "Together these used 29 vCPU-hours."]}}